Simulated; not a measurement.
{"title": "Solution and diffusion of C in amorphous Ta₂N", "host": "amorphous Ta₂N", "guest": "C", "method": "Plane-wave PAW DFT in VASP 6.6.1, as means over periodic cells of 100 to 120 atoms that learned potentials quenched. The learned potential PET-MAD-S 1.6 mapped the guest's sites and hops. r²SCAN chose among them, and relaxed the lowest site and the highest saddle. PBEsol and RPBE are single points on those structures, scaled to their own volumes of the host, and may themselves prefer others. The searches, relaxations and vibrations used 400 eV, the k-point (¼, ¼, ¼), Gaussian smearing of 0.15 eV and, for most elements, cheaper PAW files. The final single points used 500 eV, a shifted 2×2×2 mesh and smearing of 0.1 eV, extrapolated to none, with the files C_GW_new, N_GW_new, Ta_pv. Atoms were moved without spin. r²SCAN's final run was repeated from starting moments for the glass alone, and for another structure if that or a rough test of its own gained over 0.01 eV. The lower counts, and the other methods have no spin. r²SCAN favours moments, so a few μB in a cell needn't mean that the real glass is magnetic. The potential's own forces on the glass alone were subtracted from it, and we added weak springs against the glass's rearrangements, which it puts too low. Sites and tops were ranked by DFT's single points, less the potential's estimate of their further relaxation, and it also chose the steps of DFT's relaxations. The highest saddle was converged on DFT's forces, has a negative curvature along its mode, and was relaxed to both sides. The energies of the other sites and tops are r²SCAN's single points at structures that the potential relaxed, and so are too high, and can lie over the converged saddle. The chain's neighbours and jumps are all the potential's, and its sample of places is spread evenly over the potential's ranking.", "lab_check": "This sort of case hasn't been checked against measurements. For H in metallic glasses, the same calculation mostly gave barriers that were too high, by 30 to 80%, and too low a D.", "known_errors": "Six cells with H, O or F were repeated in r²SCAN in four ways: on a 3×3×3 mesh, at 600 eV with more exact PAW files, relaxed on the final settings, and in a second program (our DFT code). The activation energy of diffusion moved by at most 0.08 eV or 6%, and the solution energy by at most 0.03 eV or 14% for H, and 0.11 eV or 3% for O and F. The search can err by more. A harder map, from another seed, changed neither energy in three cells with H. In six with O or F it left the solution energy alone, and changed the activation energy by −7 to +3%, or once by −13% through a fall of the glass's own. In three with Cl it moved the solution energy by −0.9 to +0.2 eV (up to 70%), and the activation energy by −8 to +39%. Relaxing four more sites in DFT gave a lower total energy in 2 of 12 cells with O or F, by 8 and 24% of the activation energy, perhaps through falls of the glass's own. No other guest had these tests. They came before a further search, with the guest in each host atom's place, which a cell names if it had it. Between the cells of one glass, the activation energy of diffusion has a standard deviation of about 15%. The solution energy's is 0.06 eV for H in alloys and 0.2 eV in nitrides and carbides (of a typical 0.4 eV), 0.2 to 0.3 eV for N, O and F (about 10%), 0.3 to 0.4 eV for B, C and Cl (35 to 50%), and 0.2, 0.45 and 0.7 eV for He, S and Ar (about 20%). Br's is 0.7 eV, as large as its typical value. A smaller difference between two hosts may be chance.", "the_host": {"cells": "3 periodic cells with no surface, chosen from four or five for a low energy and no strong Bragg peak, though so small a cell can be partly ordered or demixed. Learned potentials quenched them from the melt (NEP89, under 1 GPa, at about 600 K/ps; PET-MAD-S 1.6 at about 3000 K/ps), with springs to keep hot anions from pairing. The learned PET-MAD-S 1.6 annealed each briefly and kept whichever of 460 or more local disturbances, swaps of unlike atoms among them, lowered it, and r²SCAN relaxed it to about zero stress, in our DFT code, which also gave its density and modulus. Such a glass can still settle further, and a deposited film can be more porous, less pure or crystalline.", "atoms_in_a_cell": {"N": 36, "Ta": 72}, "density_g_cm3": 14.87, "rough_bulk_modulus_GPa": 240.0}, "definitions": "The guest is one added, neutral atom in a cell of fixed size. No atom is taken out, so a slow reaction with the film could end lower. Its solution energy is that of the lowest site found, over the glass and one atom's share of diamond, in the same method. The activation energy of permeation is that of the highest saddle on the lowest chain of hops found that repeats without end, in whichever direction is easiest, from the same zero, and can be negative. That of diffusion is the difference of the two. Both are for a dilute guest that has found the lowest site, with no pores, surfaces or other guests, and none of the three includes vibrations. A chain restores the glass once in each period, so any easier way that leaves it changed, as by trading places with its atoms, is missed. Sites at which the potential shows that the glass has had a fall of its own aren't used. Where DFT still finds that the glass's moves at the site or the saddle lower it without the guest, that energy counts from the lower glass. The guest's own damage can hide such a fall, and none is taken out of the total energies of the chain and the other places. Vibrations are the guest's own, harmonic, with the host held, and at the saddle the two highest count. All three can be real there, since the unstable mode also moves the host. A zero-point term is to be added to its energy. D can be off by several orders of magnitude, and by most when cold. It's the chain's mean squared jump times the quantum harmonic rate from the lowest site over the highest saddle, with no tunnelling, no other sites filled and no other saddles. Its mean over the cells is geometric. A partial volume comes from the rise in pressure and the host's rough bulk modulus, and so does the estimated change at a relaxed volume, which isn't included in any value. Neighbours are at most 15% farther than the nearest atom, or 28% once each distance is divided by the sum of the two covalent radii. atoms_near gives the x, y and z from the guest, in Å, of the atoms within 3.4 Å. Charges are Bader's.", "means_over_the_cells": {"solution_energy_eV": {"r²SCAN": -1.42, "PBEsol": -1.36, "RPBE": -1.27}, "activation_energy_of_permeation_eV": {"r²SCAN": 1.32, "PBEsol": 1.29, "RPBE": 1.24}, "activation_energy_of_diffusion_eV": {"r²SCAN": 2.74, "PBEsol": 2.66, "RPBE": 2.51}, "zero-point_terms_eV": {"r²SCAN": {"activation_energy_of_diffusion": -0.02}}, "log10_of_D_in_m²_per_s": {"25 °C": {"r²SCAN": -52.8, "PBEsol": -51.4, "RPBE": -49.0, "spread": 3.8}, "100 °C": {"r²SCAN": -43.5, "PBEsol": -42.4, "RPBE": -40.5, "spread": 3.1}, "400 °C": {"r²SCAN": -27.0, "PBEsol": -26.4, "RPBE": -25.3, "spread": 1.7}}}, "methods_agree_on_the_sign_of": {"solution_energy": true, "activation_energy_of_permeation": true}, "methods'_spread_as_a_%_of_the_activation_energy_of_diffusion": 8, "by_cell": {"cell 1": {"search": "On the potential, 220 starts, 100 shakes of the lower sites and 423 rough paths gave sites at 137 places over 1 Å apart, and 46 saddles. No saddles were found to join 5 of the paths that were refined, which count by their highest points. In its further search for the lowest site, 1014 starts had the guest in a host atom's place, and that atom in a hole beside it.", "solution_energy_eV": {"r²SCAN": -1.08, "PBEsol": -1.08, "RPBE": -0.99}, "activation_energy_of_permeation_eV": {"r²SCAN": 1.23, "PBEsol": 1.27, "RPBE": 1.09}, "activation_energy_of_diffusion_eV": {"r²SCAN": 2.32, "PBEsol": 2.35, "RPBE": 2.08}, "r²SCAN": {"lowest_site": {"neighbours_Å": "Ta 2.12, Ta 2.16, Ta 2.18, Ta 2.20, Ta 2.27, Ta 2.42", "charge_e": -1.86, "cell's_moment_μB": {"with_the_guest": 0.0, "glass_alone": 0.0}, "wavenumbers_per_cm": "474, 650, 692", "partial_volume_Å³": 3.7, "estimated_change_at_a_relaxed_volume_eV": -0.02, "host's_largest_move_Å": "Ta 0.20", "without_the_guest": "the glass relaxes back", "atoms_near": "Ta 0.81 1.95 0.10; Ta 0.52 -0.07 -2.09; Ta -0.78 -2.03 -0.12; Ta -0.76 0.15 2.05; Ta 1.79 -0.79 1.14; Ta -2.32 0.16 -0.66; N -2.20 -1.06 1.10; N -1.44 1.03 -2.31; N 2.63 1.09 0.93; N -0.86 -1.66 -2.42; Ta 2.11 -2.38 -1.09"}, "highest_saddle": {"neighbours_Å": "Ta 1.99, Ta 2.12, Ta 2.21, Ta 2.30, Ta 2.31", "charge_e": -1.67, "cell's_moment_μB": {"with_the_guest": 0.0, "glass_alone": 0.0}, "wavenumbers_per_cm": "166, 519, 786", "partial_volume_Å³": 10.8, "estimated_change_at_a_relaxed_volume_eV": -0.11, "host's_largest_move_Å": "N 1.78", "without_the_guest": "the glass relaxes to another state, at +0.33 eV on the searches' settings", "atoms_near": "Ta -0.37 0.07 1.96; Ta 1.39 0.64 -1.46; Ta 0.60 -2.12 -0.15; Ta -1.63 -0.37 -1.58; Ta -0.59 2.22 0.24; N -0.54 1.59 -1.92; Ta 2.87 -0.35 0.93; N 2.80 1.44 -0.20; Ta -3.02 0.70 0.60; N -2.39 -0.55 2.23; Ta -2.40 -2.18 0.85"}, "total_energies_over_the_lowest_site's_on_the_searches'_settings_eV": {"an_even_sample_of_the_places": [["7 Ta", 0.57], ["5 Ta", 1.68], ["6 Ta", 1.03], ["5 Ta", 1.81], ["6 Ta", 2.08], ["1 N, 5 Ta", 2.54], ["1 N, 5 Ta", 2.63], ["1 N, 4 Ta", 3.72], ["1 N, 4 Ta", 3.95], ["1 N, 4 Ta", 5.15]], "one_period_of_the_chain": [{"from": "6 Ta", "site_eV": 2.45, "jump_Å": 1.5, "through": "5 Ta", "converged_saddle_eV": 2.37}, {"from": "6 Ta", "site_eV": 1.83, "jump_Å": 0.1, "through": "6 Ta", "top_eV": 2.07}, {"from": "6 Ta", "site_eV": 1.18, "jump_Å": 1.1, "through": "5 Ta", "top_eV": 1.36}, {"from": "5 Ta", "site_eV": 1.39, "jump_Å": 1.9, "through": "5 Ta", "top_eV": 2.47}, {"from": "6 Ta", "site_eV": 1.88, "jump_Å": 1.1, "through": "5 Ta", "top_eV": 1.83}, {"from": "6 Ta", "site_eV": 1.27, "jump_Å": 1.5, "through": "4 Ta", "top_eV": 1.64}, {"from": "5 Ta", "site_eV": 0.9, "jump_Å": 1.1, "through": "5 Ta", "top_eV": 1.34}, {"from": "6 Ta", "site_eV": 1.07, "jump_Å": 1.1, "through": "4 Ta", "top_eV": 1.83}, {"from": "5 Ta", "site_eV": 1.54, "jump_Å": 2.3, "through": "3 Ta", "rough_path's_top_eV": 1.97}, {"from": "7 Ta", "site_eV": 0.57, "jump_Å": 1.1, "through": "5 Ta", "top_eV": 1.33}, {"from": "6 Ta", "site_eV": 1.24, "jump_Å": 1.5, "through": "6 Ta", "top_eV": 2.2}, {"from": "5 Ta", "site_eV": 1.77, "jump_Å": 1.2, "through": "5 Ta", "top_eV": 2.4}, {"from": "6 Ta", "site_eV": 2.08, "jump_Å": 1.5, "saddle": "none on the potential"}, {"from": "6 Ta", "site_eV": 0.58, "jump_Å": 2.5, "through": "4 Ta", "rough_path's_top_eV": 1.65}, {"from": "5 Ta", "site_eV": 1.02, "jump_Å": 1.5, "through": "4 Ta", "top_eV": 2.26}, {"from": "5 Ta", "site_eV": 1.73, "jump_Å": 1.8, "through": "4 Ta", "top_eV": 2.5}, {"from": "5 Ta", "site_eV": 1.68, "jump_Å": 2.0, "through": "5 Ta", "top_eV": 2.43}, {"from": "1 N, 6 Ta", "site_eV": 1.1, "jump_Å": 1.5, "through": "5 Ta", "top_eV": 2.53}]}}}, "cell 2": {"search": "On the potential, 220 starts, 100 shakes of the lower sites and 315 rough paths gave sites at 143 places over 1 Å apart, and 37 saddles. No saddles were found to join 8 of the paths that were refined, which count by their highest points. In its further search for the lowest site, 1032 starts had the guest in a host atom's place, and that atom in a hole beside it.", "solution_energy_eV": {"r²SCAN": -1.36, "PBEsol": -1.26, "RPBE": -1.09}, "activation_energy_of_permeation_eV": {"r²SCAN": 1.8, "PBEsol": 1.67, "RPBE": 1.78}, "activation_energy_of_diffusion_eV": {"r²SCAN": 3.16, "PBEsol": 2.93, "RPBE": 2.87}, "r²SCAN": {"lowest_site": {"neighbours_Å": "Ta 2.18, Ta 2.21, Ta 2.29, Ta 2.41, Ta 2.43, Ta 2.53, Ta 2.73", "charge_e": -1.8, "cell's_moment_μB": {"with_the_guest": 0.0, "glass_alone": 0.0}, "wavenumbers_per_cm": "306, 483, 599", "partial_volume_Å³": 1.1, "estimated_change_at_a_relaxed_volume_eV": -0.01, "host's_largest_move_Å": "N 2.83", "without_the_guest": "the glass relaxes to another state, at +0.44 eV on the searches' settings", "atoms_near": "Ta 1.97 -0.60 0.74; Ta -2.15 0.48 0.07; Ta -0.10 1.67 1.57; Ta 1.22 -0.60 -1.99; Ta -1.16 -1.94 -0.89; Ta -0.03 2.20 -1.24; Ta -0.62 -1.09 2.43; N 1.26 2.73 0.45; N -0.89 -2.84 1.13; N 0.37 1.07 -3.01"}, "highest_saddle": {"neighbours_Å": "Ta 2.00, Ta 2.03, Ta 2.18, Ta 2.42", "charge_e": -1.59, "cell's_moment_μB": {"with_the_guest": 0.0, "glass_alone": 0.0}, "wavenumbers_per_cm": "77i, 433, 849", "partial_volume_Å³": 3.2, "estimated_change_at_a_relaxed_volume_eV": -0.02, "host's_largest_move_Å": "Ta 0.77", "without_the_guest": "the glass relaxes back", "atoms_near": "Ta 0.71 1.82 0.42; Ta -0.40 -1.94 0.42; Ta 1.74 -0.57 -1.19; Ta -0.56 1.20 -2.03; N -1.24 2.33 -0.36; N 0.76 -2.39 -1.21; N -2.42 -1.27 1.06; Ta -2.71 -0.51 -1.00; Ta 1.00 -0.87 2.69; N 1.74 1.09 2.27; Ta -2.02 0.48 2.27; N 1.30 2.60 -1.70"}, "total_energies_over_the_lowest_site's_on_the_searches'_settings_eV": {"an_even_sample_of_the_places": [["6 Ta", 0.97], ["5 Ta", 1.65], ["5 Ta", 1.87], ["5 Ta", 2.65], ["5 Ta", 2.81], ["1 N, 5 Ta", 3.34], ["1 N, 4 Ta", 3.53], ["1 N, 4 Ta", 3.64], ["1 N, 5 Ta", 4.01], ["1 N, 4 Ta", 5.25]], "one_period_of_the_chain": [{"from": "6 Ta", "site_eV": 0.93, "jump_Å": 2.5, "through": "4 Ta", "converged_saddle_eV": 3.0}, {"from": "5 Ta", "site_eV": 2.01, "jump_Å": 1.8, "through": "5 Ta", "top_eV": 2.07}, {"from": "6 Ta", "site_eV": 0.97, "jump_Å": 1.5, "through": "5 Ta", "top_eV": 2.49}, {"from": "5 Ta", "site_eV": 2.75, "jump_Å": 1.1, "through": "4 Ta", "rough_path's_top_eV": 2.47}, {"from": "5 Ta", "site_eV": 2.47, "jump_Å": 1.8, "through": "4 Ta", "top_eV": 2.6}, {"from": "7 Ta", "site_eV": 0.36, "jump_Å": 2.5, "through": "4 Ta", "top_eV": 2.21}, {"from": "6 Ta", "site_eV": 1.7, "jump_Å": 0.8, "through": "5 Ta", "top_eV": 1.81}, {"from": "5 Ta", "site_eV": 1.65, "jump_Å": 2.5, "through": "4 Ta", "converged_saddle_eV": 2.72}, {"from": "6 Ta", "site_eV": 1.27, "jump_Å": 0.2, "through": "6 Ta", "top_eV": 1.47}, {"from": "6 Ta", "site_eV": 1.26, "jump_Å": 2.5, "through": "1 N, 5 Ta", "rough_path's_top_eV": 2.98}, {"from": "1 N, 5 Ta", "site_eV": 3.02, "jump_Å": 2.2, "through": "1 N, 4 Ta", "converged_saddle_eV": 2.79}, {"from": "5 Ta", "site_eV": 2.34, "jump_Å": 0.9, "through": "4 Ta", "top_eV": 2.59}, {"from": "5 Ta", "site_eV": 2.7, "jump_Å": 0.5, "through": "5 Ta", "top_eV": 2.88}, {"from": "6 Ta", "site_eV": 2.77, "jump_Å": 3.1, "through": "4 Ta", "rough_path's_top_eV": 3.17}, {"from": "6 Ta", "site_eV": 0.73, "jump_Å": 2.2, "saddle": "none on the potential"}, {"from": "4 Ta", "site_eV": 2.16, "jump_Å": 2.4, "through": "4 Ta", "converged_saddle_eV": 2.98}, {"from": "1 N, 6 Ta", "site_eV": 1.96, "jump_Å": 1.8, "through": "1 N, 6 Ta", "top_eV": 2.5}]}}}, "cell 3": {"search": "On the potential, 220 starts, 100 shakes of the lower sites and 249 rough paths gave sites at 140 places over 1 Å apart, and 37 saddles. No saddles were found to join 2 of the paths that were refined, which count by their highest points. In its further search for the lowest site, 1034 starts had the guest in a host atom's place, and that atom in a hole beside it.", "solution_energy_eV": {"r²SCAN": -1.83, "PBEsol": -1.74, "RPBE": -1.74}, "activation_energy_of_permeation_eV": {"r²SCAN": 0.92, "PBEsol": 0.95, "RPBE": 0.85}, "activation_energy_of_diffusion_eV": {"r²SCAN": 2.75, "PBEsol": 2.69, "RPBE": 2.59}, "r²SCAN": {"lowest_site": {"neighbours_Å": "Ta 2.15, Ta 2.16, Ta 2.18, Ta 2.22, Ta 2.25, Ta 2.30", "charge_e": -1.97, "cell's_moment_μB": {"with_the_guest": 0.0, "glass_alone": 0.0}, "wavenumbers_per_cm": "515, 648, 697", "partial_volume_Å³": 6.3, "estimated_change_at_a_relaxed_volume_eV": -0.05, "host's_largest_move_Å": "N 2.94", "without_the_guest": "the glass relaxes to another state, at -0.01 eV on the searches' settings", "atoms_near": "Ta -1.85 1.08 0.11; Ta 1.78 -1.05 -0.63; Ta -0.40 -0.05 -2.14; Ta 0.40 0.70 2.06; Ta -0.92 -1.92 0.72; Ta 1.15 1.87 -0.67; N 2.82 0.75 -0.11; N -0.18 -1.20 2.74; N -1.49 1.66 2.11; N 1.04 -2.89 0.19; N -2.26 0.98 -2.09; N 0.90 2.98 1.07; N 1.04 -1.88 -2.51"}, "highest_saddle": {"neighbours_Å": "Ta 2.01, Ta 2.02, Ta 2.21, Ta 2.25, Ta 2.51", "charge_e": -1.74, "cell's_moment_μB": {"with_the_guest": 0.0, "glass_alone": 0.0}, "wavenumbers_per_cm": "48, 581, 911", "partial_volume_Å³": 9.6, "estimated_change_at_a_relaxed_volume_eV": -0.09, "host's_largest_move_Å": "Ta 0.42", "without_the_guest": "the glass relaxes back", "atoms_near": "Ta -0.97 -0.18 1.75; Ta 0.68 0.09 -1.90; Ta 0.69 -2.06 0.41; Ta -1.08 1.92 -0.45; Ta -1.82 -1.28 -1.14; N 2.20 -1.15 -0.89; N -1.41 0.80 -2.22; Ta 2.83 0.11 0.80; Ta 1.57 2.51 -0.21; N -2.06 1.75 1.49; N -0.59 -2.28 2.08; N 2.36 -1.65 1.75"}, "total_energies_over_the_lowest_site's_on_the_searches'_settings_eV": {"an_even_sample_of_the_places": [["6 Ta", 1.19], ["6 Ta", 1.4], ["5 Ta", 1.78], ["5 Ta", 2.28], ["6 Ta", 2.73], ["5 Ta", 3.69], ["6 Ta", 3.84], ["1 N, 5 Ta", 4.53], ["1 N, 4 Ta", 4.65], ["1 N, 4 Ta", 5.39]], "one_period_of_the_chain": [{"from": "5 Ta", "site_eV": 2.54, "jump_Å": 2.1, "through": "4 Ta", "converged_saddle_eV": 2.78}, {"from": "5 Ta", "site_eV": 2.16, "jump_Å": 1.7, "through": "5 Ta", "rough_path's_top_eV": 2.16}, {"from": "6 Ta", "site_eV": 2.11, "jump_Å": 1.1, "saddle": "none on the potential"}, {"from": "7 Ta", "site_eV": 1.72, "jump_Å": 0.5, "through": "5 Ta", "top_eV": 1.75}, {"from": "5 Ta", "site_eV": 1.74, "jump_Å": 2.4, "through": "5 Ta", "converged_saddle_eV": 2.65}, {"from": "6 Ta", "site_eV": 1.43, "jump_Å": 1.5, "through": "5 Ta", "top_eV": 2.79}, {"from": "6 Ta", "site_eV": 1.88, "jump_Å": 0.0, "saddle": "none on the potential"}, {"from": "6 Ta", "site_eV": 1.8, "jump_Å": 1.3, "through": "5 Ta", "top_eV": 2.5}, {"from": "7 Ta", "site_eV": 1.47, "jump_Å": 1.0, "through": "5 Ta", "top_eV": 1.7}, {"from": "6 Ta", "site_eV": 1.17, "jump_Å": 1.7, "through": "5 Ta", "top_eV": 2.21}, {"from": "6 Ta", "site_eV": 1.19, "jump_Å": 0.4, "through": "6 Ta", "top_eV": 2.27}, {"from": "7 Ta", "site_eV": 1.88, "jump_Å": 1.2, "through": "5 Ta", "top_eV": 2.0}, {"from": "6 Ta", "site_eV": 1.0, "jump_Å": 2.1, "through": "5 Ta", "top_eV": 2.01}, {"from": "6 Ta", "site_eV": 1.52, "jump_Å": 0.2, "through": "6 Ta", "top_eV": 1.69}, {"from": "6 Ta", "site_eV": 0.86, "jump_Å": 2.4, "through": "5 Ta", "top_eV": 2.4}, {"from": "5 Ta", "site_eV": 1.73, "jump_Å": 1.8, "through": "5 Ta", "top_eV": 2.69}, {"from": "5 Ta", "site_eV": 2.01, "jump_Å": 1.3, "through": "5 Ta", "top_eV": 2.42}, {"from": "6 Ta", "site_eV": 1.85, "jump_Å": 0.1, "through": "6 Ta", "top_eV": 2.03}, {"from": "6 Ta", "site_eV": 2.11, "jump_Å": 0.1, "through": "5 Ta", "top_eV": 2.11}, {"from": "5 Ta", "site_eV": 2.18, "jump_Å": 2.2, "through": "4 Ta", "top_eV": 2.95}]}}}}, "doubts": ["Some of these results are doubtful; see the notes after them."], "notes_on_the_results": {"doubts": ["In cell 2, at the lowest site one of the host's N atoms has moved 2.8 Å, to another place. The search can miss lower sites of that sort, and the way to this one wasn't calculated.", "In cell 3, at the lowest site one of the host's N atoms has moved 2.9 Å, to another place. The search can miss lower sites of that sort, and the way to this one wasn't calculated."]}, "run_times": ["r²SCAN relaxation of the glass alone, in VASP, 3 runs (108 atoms): 477 to 573 s each on 16 vCPUs (AMD EPYC).", "a map of the guest's sites and hops on the learned potential PET-MAD-S 1.6, 3 runs (109 atoms): 2,759 to 3,502 s each on 32 vCPUs (AMD EPYC, Intel Xeon).", "r²SCAN single points, relaxations and vibrations at the guest's sites, in VASP, 6 runs (109 atoms): 511 to 2,085 s each on 32 vCPUs (AMD EPYC, Intel Xeon).", "final r²SCAN single point without spin, in VASP, 11 runs (108 to 109 atoms): 764 to 1,313 s each on 32 vCPUs (AMD EPYC, Intel Xeon).", "final r²SCAN single point with spin, in VASP, 3 runs (108 atoms): 1,871 to 2,558 s each on 32 vCPUs (AMD EPYC).", "r²SCAN single points with and without spin, in VASP, 8 runs (109 atoms): 410 to 723 s each on 16 vCPUs (AMD EPYC, Intel Xeon).", "final PBEsol single point without spin, in VASP, 11 runs (108 to 109 atoms): 296 to 588 s each on 32 vCPUs (AMD EPYC, Intel Xeon).", "final RPBE single point without spin, in VASP, 11 runs (108 to 109 atoms): 360 to 755 s each on 32 vCPUs (AMD EPYC, Intel Xeon).", "r²SCAN relaxation of the glass with its guest taken out, in VASP, 10 runs (108 atoms): 467 to 1,230 s each on 16 vCPUs (AMD EPYC, Intel Xeon).", "r²SCAN single points, saddles and vibrations along the guest's chains of hops, in VASP, 3 runs (109 atoms): 5,586 to 14,756 s each on 32 vCPUs (AMD EPYC, Intel Xeon).", "the guest in the host's atoms' places, on the learned potential PET-MAD-S 1.6, 3 runs (109 atoms): 1,224 to 1,272 s each on 32 vCPUs (Intel Xeon).", "r²SCAN single points of the guest's gas or crystal, in VASP (2 atoms): 66 s on 16 vCPUs (AMD EPYC).", "PBEsol single points of the guest's gas or crystal, in VASP (2 atoms): 42 s on 16 vCPUs (AMD EPYC).", "RPBE single points of the guest's gas or crystal, in VASP (2 atoms): 51 s on 16 vCPUs (AMD EPYC)."]}